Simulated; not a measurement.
{"formula": "Ba2Pd6ZnB", "space_group": "R-3m", "property": "electric field gradients and quadrupole couplings", "method": {"name": "r²SCAN", "program": "our DFT code", "known_error": "In our tests on 74 crystals, 83 quadrupole couplings of various elements lay typically 10% from the measured ones, and within 25% four times in five, though small ones can be far off."}, "notes": ["The gradients are for atoms at rest. Vzz is the tensor's principal value of largest size. A coupling is the size of eQVzz/h, for the isotope's tabulated quadrupole moment Q (Stone, IAEA, INDC(NDS)-0833, 2021).", "The gradient at Pd is what is left of large parts that cancel. In our repeats of gradients over 0.3 × 10²¹ V/m² that passed our other checks, our DFT code's and VASP's sizes differed by over a quarter at 3 of 36 sites of Pd and 12 of 55 of Pt."], "caution": "Some of these results are doubtful; see the notes after them.", "values": {"sites": {"Ba": {"Vzz_1e21_V_per_m2": -2.7, "asymmetry": 0.0, "isotope": "137Ba", "quadrupole_coupling_size_MHz": 15.4, "highest_NQR_line_MHz": 7.71}, "Pd": {"Vzz_1e21_V_per_m2": -7.96, "asymmetry": 0.39, "isotope": "105Pd", "quadrupole_coupling_size_MHz": 127, "highest_NQR_line_MHz": 37.0}, "Zn": {"Vzz_1e21_V_per_m2": -9.27, "asymmetry": 0.0, "isotope": "67Zn", "quadrupole_coupling_size_MHz": 27.3, "highest_NQR_line_MHz": 8.2}, "B": {"Vzz_1e21_V_per_m2": -0.24, "asymmetry": 0.0, "Vzz_axis": "along c", "isotope": "11B", "quadrupole_coupling_size_MHz": 0.239, "highest_NQR_line_MHz": 0.12}}}, "structure": {"cell": {"a": 5.935, "c": 19.138}, "sites": [["Ba", "6c", 0, 0, 0.2786], ["Pd", "18h", 0.1576, 0.8424, 0.1087], ["Zn", "3a", 0, 0, 0], ["B", "3b", 0, 0, 0.5]], "relaxed_in": "r²SCAN", "starting_structure": "a calculated one from the Alexandria database"}, "ground_state": {"method": "r²SCAN", "program": "our DFT code", "energy_above_hull_meV_per_atom": 44, "magnetic_order": "none"}, "notes_on_the_results": {"notes": ["By Löwdin's projections, B's p orbital along the axis of Vzz holds 0.88 electrons, and the two across it 0.79 each on average. These counts move charge from anions to cations, so they compare only between sites with like neighbours, and to about 0.03 electron. In our tests an imbalance of under 0.2 electron followed the gradient poorly.", "At Ba, Pd and Zn, a coarser mesh of k-points may change the gradient by up to a quarter, or by 0.04 × 10²¹ V/m² where it is small."]}, "run_times": {"this_property": ["Our DFT code, r²SCAN single point with electric field gradients, 2 runs (10 atoms): 16 s (11×11×11 k-mesh) and 21 s (2,646 k-points) on 16 vCPUs (AMD EPYC).", "Our DFT code, r²SCAN single point (10 atoms, 675 k-points): 36 s on 4 vCPUs (AMD EPYC).", "Together these used 12 vCPU-minutes."]}}